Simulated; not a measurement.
{"material": "amorphous SiO₂/largely crystalline HfO₂ with an oxide layer of 50% Dy and 50% La", "family": "dipole layers between amorphous silica and largely crystalline hafnia", "design": {"dopant": "La", "codopant": "Dy", "share": 50}, "added_cations_1e14_per_cm2": {"Dy": 3.63, "La": 3.63}, "method": "Learned potentials made this structure. NEP89 quenched the two films, and PET-MAD relaxed them, and then, with every mass set to 25 u, melted the middle of the stack at 5000 K, held it at 3200 K for 4.5 ps, cooled it to 1400 K in 9 ps and then to 100 K, and relaxed it. r²SCAN in our DFT code at 500 eV (PAW, Γ point, dipole correction) then relaxed it for up to 12 steps, towards 0.12 eV/Å. Atoms tagged 0 stayed where the potentials put them, and those tagged 2 moved as one body. The undoped stacks' and crystalline oxides' values were calculated beforehand in our DFT code, with the same PAW files. A threshold shift is the vacuum step of a blank, which is the same stack with a layer of HfO₂, less this stack's. The learned potential is poor for open 4f shells, so it melted Y in place of Dy, and only the DFT relaxation tells the two apart. There Dy is trivalent, with its 4f electrons held in the core, so their levels are left out of the gap.", "check_against_measurements": "This method missed its check: for six elements, differences between mean shifts were 0.32 V off, where 0.25 was allowed and predicting no change gives 0.44. That supports a large change's direction, and not its size. The other quantities are unchecked. Measured with Dy alone, in other stacks: about −0.25 V from a 1 nm cap, of which an unknown share reached the interface (Van Elshocht et al., Journal of Vacuum Science and Technology B 27, 209, 2009).", "limits": "There is no silicon channel, gate metal or fixed charge, and the layer was put at the interface by hand. The potentials have no explicit long-range electrostatics. PET-MAD's energies favour large dipoles more than r²SCAN's do, so it probably exaggerates differences between layers. The slab's free faces can set its gap. The melt's height is fixed by an assumed volume for each oxide, which the added thickness mostly repeats.", "note": "This is one small glass. Its step scatters from glass to glass by 0.6 to 1.2 V, depending on the layer, so only the mean of many is a prediction. A state's shares are as our DFT code divides it among the atoms, and another division would give other shares.", "caution": "Some of these results are doubtful; see the notes after them.", "zero_of_the_shifts": "The blank only adds HfO₂ to HfO₂, which should shift nothing, yet its vacuum step lies 0.26 ± 0.05 V from that of the stack with no layer, for an unknown cause. So the zero of these shifts is unsure by about that much, and those from the blank were mostly more negative than the measured ones.", "threshold_shift_of_all_cells_V": {"mean": -0.479, "standard_error": 0.073, "cells": 128, "mean_from_the_stack_with_no_layer": -0.215}, "r2SCAN": {"vacuum_step_hafnia_less_silica_eV": -0.085, "slab_gap_eV": 4.113, "highest_filled_state_shares": {"O": 0.95, "Si": 0.0, "Hf": 0.05, "La": 0.0, "Dy": 0.0}, "lowest_empty_state_shares": {"O": 0.66, "Si": 0.23, "Hf": 0.01, "La": 0.02, "Dy": 0.07}, "threshold_shift_V": -1.821, "largest_force_left_eV_per_angstrom": 0.087, "dopants": {"Dy": {"effective_coordination_number": 5.43, "oxygen_bond_angstrom": 2.257, "share_of_its_oxygens_on_Si": 0.42, "share_of_its_oxygens_on_Hf": 0.47}, "La": {"effective_coordination_number": 5.0, "oxygen_bond_angstrom": 2.39, "share_of_its_oxygens_on_Si": 0.29, "share_of_its_oxygens_on_Hf": 0.59}}, "Si_O_Si_bridges": 42, "oxygens_on_one_Si": 11, "O_O_bonds": 0}, "structure_from_the_learned_potentials": {"cell_angstrom": [10.5, 10.5, 30.0], "elements": "O O O O O Si O Si O O O O Si O Si O Si O Si O O O O Si O Si Si Si O Si O O O Si O Si Si O Si Si O O Si O O Si O Si O O O O O O O Si Si O O O O Si O O O O O O Si O O Si O Hf O O O O Hf Hf O O Hf O O Hf O O Hf O Hf O O O O O Hf O Hf O O O O O O O Hf O O O Hf Hf Hf O O Hf O Hf Hf O O O Hf Hf Hf O O O O O O Hf Hf Hf O O Hf O O O O O O Hf O O La Dy Dy O Dy Dy O O La O O O La O O O O La", "tags": "00010111010101100110000000010110111000000010110111001100010111111011110112222121121122112121222212112222122121122112121222111122211211121111121211111111111111111111", "positions_angstrom": [[1.98, 3.914, 8.257], [7.871, 2.614, 8.375], [5.545, 5.747, 6.879], [5.004, 7.976, 10.612], [4.013, 0.08, 6.298], [2.647, 10.028, 11.9], [3.398, 6.043, 10.936], [2.811, 4.637, 11.465], [9.98, 6.447, 5.497], [6.872, 1.502, 15.079], [4.756, 4.007, 8.646], [3.226, 9.976, 13.437], [0.583, 4.335, 8.986], [7.493, 0.397, 12.694], [9.382, 10.063, 15.937], [0.914, 9.46, 9.236], [7.845, 2.907, 6.76], [2.479, 8.444, 11.496], [4.194, 0.285, 9.37], [8.814, 4.104, 6.238], [8.344, 1.584, 5.924], [6.611, 7.559, 8.556], [1.002, 4.284, 5.843], [5.262, 9.753, 6.915], [1.362, 9.98, 6.722], [8.335, 0.04, 6.446], [10.143, 5.045, 6.337], [7.926, 0.069, 11.192], [5.351, 8.254, 6.291], [9.026, 7.923, 11.605], [1.419, 0.513, 11.774], [2.798, 0.661, 8.55], [10.165, 5.166, 13.122], [7.04, 0.173, 14.236], [5.228, 6.256, 16.622], [9.176, 7.733, 6.135], [5.084, 4.227, 7.077], [10.095, 8.07, 7.432], [2.203, 3.553, 6.669], [0.196, 9.522, 7.787], [6.27, 3.27, 6.509], [4.989, 9.603, 8.502], [4.322, 8.931, 14.028], [9.394, 0.018, 7.702], [8.559, 1.484, 10.599], [5.104, 3.124, 9.932], [2.123, 1.965, 6.364], [3.788, 7.484, 11.518], [9.233, 9.553, 11.102], [7.54, 7.558, 11.028], [6.756, 10.362, 6.786], [8.835, 9.25, 5.518], [3.854, 10.485, 10.9], [3.537, 4.421, 18.259], [10.26, 2.956, 9.159], [2.582, 0.539, 6.951], [6.294, 7.138, 7.008], [6.818, 9.866, 10.247], [7.734, 7.048, 6.328], [2.627, 4.63, 13.018], [6.619, 3.353, 10.487], [10.057, 5.221, 11.554], [8.647, 4.595, 20.135], [4.302, 7.543, 13.099], [5.107, 1.596, 9.411], [10.331, 5.324, 7.94], [3.809, 3.457, 10.916], [1.086, 4.712, 10.641], [8.187, 3.022, 9.954], [5.763, 9.651, 14.101], [3.7, 4.014, 6.26], [6.472, 8.246, 10.025], [8.012, 9.664, 15.092], [1.72, 7.233, 22.976], [5.217, 0.55, 24.503], [10.469, 0.864, 22.677], [5.216, 3.357, 24.441], [1.683, 4.655, 20.297], [8.72, 1.983, 22.97], [5.293, 0.66, 19.273], [2.084, 0.947, 17.28], [1.717, 0.55, 24.498], [3.391, 3.617, 20.401], [10.35, 10.242, 20.064], [5.221, 8.61, 24.449], [5.22, 7.234, 22.98], [5.155, 4.666, 20.405], [10.327, 7.113, 18.644], [3.47, 9.899, 24.075], [1.781, 7.454, 20.869], [10.471, 9.901, 24.073], [5.129, 1.252, 17.348], [3.469, 0.865, 22.683], [8.72, 5.798, 24.5], [5.215, 5.797, 24.503], [6.973, 8.642, 22.498], [1.737, 0.723, 19.314], [10.469, 6.117, 22.681], [8.795, 0.754, 19.267], [5.161, 7.43, 20.874], [1.718, 5.797, 24.496], [3.469, 6.117, 22.68], [1.716, 3.358, 24.436], [6.969, 6.118, 22.688], [0.018, 4.397, 18.245], [3.463, 3.387, 22.486], [10.467, 4.646, 24.065], [5.302, 9.145, 18.889], [10.469, 8.638, 22.495], [6.566, 4.328, 18.303], [10.422, 3.531, 20.2], [3.465, 4.647, 24.067], [5.218, 1.983, 22.974], [7.197, 10.271, 20.051], [3.531, 10.446, 20.181], [6.971, 9.9, 24.079], [3.422, 2.094, 19.093], [1.718, 1.982, 22.967], [6.863, 8.32, 20.292], [1.722, 8.608, 24.444], [8.718, 3.359, 24.439], [10.464, 3.388, 22.482], [3.51, 2.592, 17.118], [5.114, 5.804, 18.57], [0.06, 8.267, 20.226], [8.314, 6.777, 16.166], [6.967, 3.391, 22.488], [6.969, 0.868, 22.689], [8.721, 8.61, 24.452], [2.194, 3.582, 15.982], [3.48, 7.081, 18.667], [6.967, 4.648, 24.072], [6.938, 3.482, 20.247], [3.48, 8.448, 20.184], [8.701, 7.65, 20.824], [8.724, 0.551, 24.5], [6.67, 2.741, 16.708], [1.625, 2.14, 20.855], [5.382, 2.08, 20.81], [8.724, 2.155, 20.819], [1.785, 9.16, 18.932], [3.478, 8.641, 22.493], [10.474, 1.949, 18.785], [8.72, 7.236, 22.981], [7.163, 1.974, 18.692], [1.595, 6.549, 16.073], [6.477, 8.137, 16.574], [9.96, 6.82, 14.799], [8.586, 5.536, 18.005], [10.419, 8.828, 15.763], [1.616, 5.857, 18.328], [0.26, 0.81, 10.078], [8.834, 10.239, 17.477], [8.411, 3.688, 16.481], [0.055, 2.776, 16.403], [9.165, 7.923, 13.172], [6.899, 7.018, 18.709], [4.958, 3.517, 16.003], [3.477, 5.362, 15.116], [9.965, 6.744, 10.954], [10.025, 0.888, 15.361], [8.945, 4.256, 10.799], [4.024, 8.465, 15.52], [2.04, 8.948, 16.645]]}, "structure_after_r2SCAN": {"cell_angstrom": [10.5, 10.5, 30.0], "elements": "O O O O O Si O Si O O O O Si O Si O Si O Si O O O O Si O Si Si Si O Si O O O Si O Si Si O Si Si O O Si O O Si O Si O O O O O O O Si Si O O O O Si O O O O O O Si O O Si O Hf O O O O Hf Hf O O Hf O O Hf O O Hf O Hf O O O O O Hf O Hf O O O O O O O Hf O O O Hf Hf Hf O O Hf O Hf Hf O O O Hf Hf Hf O O O O O O Hf Hf Hf O O Hf O O O O O O Hf O O La Dy Dy O Dy Dy O O La O O O La O O O O La", "tags": "00010111010101100110000000010110111000000010110111001100010111111011110112222121121122112121222212112222122121122112121222111122211211121111121211111111111111111111", "positions_angstrom": [[1.98, 3.914, 8.257], [7.871, 2.614, 8.375], [5.545, 5.747, 6.879], [4.97, 7.875, 10.571], [4.013, 0.08, 6.298], [2.551, 9.924, 11.797], [3.313, 5.936, 10.743], [2.726, 4.566, 11.347], [9.98, 6.447, 5.497], [6.52, 1.057, 15.004], [4.756, 4.007, 8.646], [2.973, 9.734, 13.369], [0.583, 4.335, 8.986], [7.465, 0.257, 12.664], [9.019, 9.647, 15.765], [0.914, 9.46, 9.236], [7.845, 2.907, 6.76], [2.406, 8.375, 11.259], [4.177, 0.256, 9.378], [8.814, 4.104, 6.238], [8.344, 1.584, 5.924], [6.611, 7.559, 8.556], [1.002, 4.284, 5.843], [5.262, 9.753, 6.915], [1.362, 9.98, 6.722], [8.335, 0.04, 6.446], [10.143, 5.045, 6.337], [7.897, -0.002, 11.163], [5.351, 8.254, 6.291], [9.031, 7.878, 11.569], [1.385, 0.488, 11.69], [2.798, 0.661, 8.55], [10.043, 5.026, 13.044], [6.808, -0.189, 14.079], [4.821, 5.836, 16.503], [9.176, 7.733, 6.135], [5.084, 4.227, 7.077], [10.095, 8.07, 7.432], [2.203, 3.553, 6.669], [0.196, 9.522, 7.787], [6.27, 3.27, 6.509], [4.989, 9.603, 8.502], [4.118, 8.694, 13.87], [9.394, 0.018, 7.702], [8.484, 1.445, 10.591], [5.048, 3.081, 9.915], [2.123, 1.965, 6.364], [3.674, 7.37, 11.362], [9.216, 9.504, 11.047], [7.518, 7.526, 11.046], [6.756, 10.362, 6.786], [8.835, 9.25, 5.518], [3.832, 10.434, 10.902], [3.094, 3.95, 18.077], [10.26, 2.956, 9.159], [2.582, 0.539, 6.951], [6.294, 7.138, 7.008], [6.787, 9.812, 10.214], [7.734, 7.048, 6.328], [2.484, 4.533, 12.879], [6.545, 3.314, 10.504], [9.974, 5.173, 11.49], [8.184, 4.052, 19.957], [4.043, 7.313, 12.963], [5.099, 1.561, 9.386], [10.331, 5.324, 7.94], [3.721, 3.363, 10.847], [1.023, 4.696, 10.606], [8.094, 2.982, 9.966], [5.541, 9.39, 13.648], [3.7, 4.014, 6.26], [6.444, 8.196, 10.04], [7.665, 9.18, 14.91], [1.23, 6.66, 22.766], [4.727, -0.022, 24.293], [9.979, 0.291, 22.467], [4.726, 2.785, 24.231], [1.226, 4.107, 20.136], [8.23, 1.41, 22.761], [4.822, 0.142, 19.064], [1.626, 0.428, 17.079], [1.227, -0.022, 24.288], [2.942, 3.077, 20.206], [9.855, 9.715, 19.859], [4.731, 8.038, 24.239], [4.731, 6.662, 22.77], [4.692, 4.138, 20.244], [9.818, 6.588, 18.483], [2.98, 9.326, 23.865], [1.291, 6.884, 20.632], [9.981, 9.328, 23.863], [4.66, 0.75, 17.155], [2.979, 0.292, 22.473], [8.23, 5.225, 24.291], [4.725, 5.224, 24.293], [6.484, 8.07, 22.288], [1.246, 0.206, 19.099], [9.979, 5.544, 22.471], [8.323, 0.249, 19.079], [4.678, 6.856, 20.631], [1.228, 5.224, 24.286], [2.979, 5.545, 22.471], [1.226, 2.785, 24.226], [6.479, 5.546, 22.478], [-0.416, 3.901, 18.077], [2.973, 2.814, 22.276], [9.977, 4.074, 23.855], [4.836, 8.627, 18.699], [9.979, 8.065, 22.285], [6.098, 3.854, 18.143], [9.964, 2.996, 20.014], [2.975, 4.074, 23.857], [4.728, 1.41, 22.764], [6.742, 9.738, 19.833], [3.064, 9.926, 19.97], [6.481, 9.328, 23.869], [2.938, 1.58, 18.885], [1.228, 1.41, 22.757], [6.393, 7.805, 20.129], [1.233, 8.036, 24.234], [8.228, 2.786, 24.23], [9.974, 2.816, 22.272], [3.054, 2.098, 16.924], [4.673, 5.354, 18.462], [-0.436, 7.748, 20.048], [7.976, 6.327, 16.004], [6.477, 2.819, 22.278], [6.48, 0.295, 22.479], [8.231, 8.037, 24.243], [1.76, 3.094, 15.785], [3.021, 6.617, 18.456], [6.478, 4.075, 23.862], [6.47, 2.962, 20.072], [2.996, 7.938, 20.009], [8.216, 7.106, 20.638], [8.234, -0.021, 24.29], [6.23, 2.294, 16.586], [1.144, 1.582, 20.652], [4.887, 1.545, 20.606], [8.248, 1.617, 20.626], [1.31, 8.644, 18.765], [2.988, 8.068, 22.283], [10.003, 1.438, 18.584], [8.231, 6.664, 22.771], [6.681, 1.474, 18.518], [1.231, 6.164, 15.966], [6.172, 7.684, 16.46], [9.719, 6.507, 14.77], [8.142, 5.02, 17.832], [10.135, 8.481, 15.737], [1.153, 5.398, 18.257], [0.189, 0.821, 10.052], [8.379, 9.817, 17.264], [7.963, 3.234, 16.343], [-0.394, 2.317, 16.213], [9.247, 7.814, 13.116], [6.489, 6.512, 18.553], [4.516, 3.034, 15.844], [3.124, 4.9, 15.085], [9.922, 6.684, 10.868], [9.551, 0.478, 15.098], [8.858, 4.233, 10.735], [3.913, 8.269, 15.389], [1.825, 8.471, 16.517]]}, "notes_on_the_results": {"known_limit": "Where our DFT code holds a lanthanide's 4f shell in the core, it uses pslibrary's PAW files with an added f projector. That projector was set by agreement with VASP, so a repeat in VASP isn't wholly independent. "}, "run_times": ["melt and quench of 2 cells with the learned potential PET-MAD, 64 runs (164 atoms): 2,774 to 5,912 s each on 4 vCPUs (AMD EPYC, Intel Xeon).", "r²SCAN relaxation in our DFT code, 128 runs (164 atoms): 111 to 2,070 s each on 16 vCPUs (AMD EPYC, Intel Xeon).", "HSE06 single point in our DFT code, 4 runs (164 atoms): 469 to 1,177 s each on 16 vCPUs (AMD EPYC, Intel Xeon)."]}